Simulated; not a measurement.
{"formula": "NbRh6In5", "space_group": "Cmmm", "property": "Bader charges", "method": {"name": "r²SCAN, with Bader's analysis of the density", "program": "our DFT code", "known_error": "In our tests on over 100 crystals, our DFT code's and VASP's mean charges of an element differed by 0.01 e in the median, and by about 0.3 e at most, in perchlorates, where our DFT code's match a calculation with all the electrons."}, "notes": ["A Bader charge is not an oxidation state: in a salt it's usually smaller, and in an alloy it also counts how the atoms share the space.", "Our own script averages the atoms' charges, and gives any maximum of the density on a bond between two like atoms of a non-metal or metalloid to those atoms.", "Electrons between the atoms, as in an electride, count as an atom's unless the density has a maximum there."], "values": {"mean_charges_e": {"Nb": 1.43, "Rh": -0.76, "In": 0.62}, "mean_basin_volumes_Å3": {"Nb": 12.9, "Rh": 18.0, "In": 15.2}}, "structure": {"cell": {"a": 4.363, "b": 13.035, "c": 6.924}, "sites": [["Nb", "2a", 0, 0, 0], ["Rh", "4l", 0, 0.5, 0.2366], ["Rh", "8n", 0, 0.1632, 0.245], ["In", "2d", 0, 0, 0.5], ["In", "4i", 0, 0.3327, 0], ["In", "4j", 0, 0.335, 0.5]], "relaxed_in": "r²SCAN", "starting_structure": "a calculated one from the Alexandria database"}, "ground_state": {"method": "r²SCAN", "program": "our DFT code", "energy_above_hull_meV_per_atom": 12, "magnetic_order": "none"}, "run_times": {"this_property": ["Our DFT code, r²SCAN single point with Bader charges (12 atoms, 480 k-points): 17 s on 16 vCPUs (AMD EPYC)."]}}